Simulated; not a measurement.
{"formula": "HfNi5", "space_group": "Cmmm", "property": "magnetic ordering temperature, exchange couplings and magnons", "method": {"name": "r²SCAN linear response, with a classical Monte Carlo", "program": "The DFT code and UppASD 6.0.2"}, "notes": ["The spins are turned slightly, with all the electrons free to relax, and the energy is mapped on E = −Σ J e·e over pairs of unit vectors, so a positive J favours parallel spins.", "The Curie–Weiss temperature is much rougher than an ordering temperature, and can have the wrong sign where couplings compete.", "A coupling's neighbours are the number of such pairs that an atom of its first site has, on average.", "An element's sites are numbered as they come in the structure.", "The values leave out spin–orbit coupling."], "caution": "Some of these results are doubtful; see the notes after them.", "values": {"curie_temperature_K": 118, "mean_field_temperature_K": 152, "curie_weiss_temperature_K": 148, "model_keeps_the_order": true, "magnon_bandwidth_meV": 400, "spin_wave_stiffness_meV_Å2": 605, "exchange_stiffness_pJ_per_m": 4.3, "mean_spins_with_what_they_induce_μB": {"Ni2": 0.42, "Ni3": 0.22}, "chief_couplings": [{"pair": "Ni3–Ni3", "distance_Å": 2.43, "neighbours": 2, "J_meV": 2.8}, {"pair": "Ni3–Ni3", "distance_Å": 3.63, "neighbours": 2, "J_meV": -0.8}, {"pair": "Ni2–Ni3", "distance_Å": 2.46, "neighbours": 2, "J_meV": 4.0}, {"pair": "Ni2–Ni3", "distance_Å": 2.58, "neighbours": 4, "J_meV": 3.3}, {"pair": "Ni2–Ni3", "distance_Å": 4.54, "neighbours": 4, "J_meV": -0.6}, {"pair": "Ni2–Ni2", "distance_Å": 2.48, "neighbours": 2, "J_meV": 8.2}, {"pair": "Ni2–Ni2", "distance_Å": 3.63, "neighbours": 2, "J_meV": -2.2}, {"pair": "Ni2–Ni2", "distance_Å": 3.65, "neighbours": 2, "J_meV": -2.5}, {"pair": "Ni2–Ni2", "distance_Å": 3.7, "neighbours": 1, "J_meV": -2.7}, {"pair": "Ni2–Ni2", "distance_Å": 4.42, "neighbours": 4, "J_meV": 2.1}]}, "structure": {"cell": {"a": 3.633, "b": 10.793, "c": 3.651}, "sites": [["Hf", "2a", 0, 0, 0], ["Ni", "2c", 0.5, 0, 0.5], ["Ni", "4i", 0, 0.3285, 0], ["Ni", "4j", 0, 0.175, 0.5]], "relaxed_in": "r²SCAN", "starting_structure": "a calculated one from the Alexandria database"}, "ground_state": {"method": "r²SCAN", "program": "dft", "energy_above_hull_meV_per_atom": 82, "magnetic_order": "ferromagnetic", "kind_of_order_is_decided_in_this_method": false}, "notes_on_the_results": {"notes": ["In this calculation it is a metal. The moments on Hf (0.12 μB) and Ni1 (0.11 μB) count as induced, and not as spins. Induced moments are by Hirshfeld's partitioning.", "All of one atom's couplings add up to: Ni2 +44.2, Ni3 +32.7 meV. The model fades them out between 12 and 24 Å, and each sum is of the faded ones, though the chief couplings are given whole.", "In the model this order is stable against every small turn, so no spiral, canting or other order lies lower.", "Moments this small change their size as they turn, which the model leaves out, so the temperatures may be wrong by a factor of two or more. Couplings that oppose this order cancel 33% of those that favour it. The Monte Carlo's figure is sensitive to errors in that share.", "The magnons are from linear spin-wave theory without anisotropy. Their stiffness is the geometric mean of three principal values that run from 450 to 860 meV Å². The higher magnons would be broadened by the electrons' spin flips. The model holds these small moments at a fixed size, so its magnons may be far off.", "The response is on a k-mesh of 1,500 points, with a smearing of 0.1 eV.", "A metal's distant couplings converge slowly. In our test on 142 metals of up to 16 atoms, by the force theorem, a k-mesh 1.5 times as fine, with the couplings faded out by 36 Å, changed the mean-field temperature by a median 1%. It changed those stiffnesses and magnon speeds that we would give as values by a median 3%, and one in ten by over 14%, and it reversed the order's stability against small turns in 9 of the metals.", "The remaining notes are on the crystal's structure and ground state.", "Another structure of this formula, one from the Materials Project in space group F-43m, lies 63 meV per atom below the crystal.", "The magnetic order is undecided, since the lowest states are too close to rank with confidence. DFT often gives a metal weak moments that the real one lacks, so this one's may not be real."]}, "run_times": {"this_property": ["r²SCAN single point (6 atoms, 192 k-points, spin-polarised, light settings): 7 s on 4 vCPUs (Intel Xeon).", "r²SCAN single point with exchange couplings (6 atoms, 1,500 k-points, spin-polarised): 8.7 min on 16 vCPUs (Intel Xeon).", "UppASD, classical Heisenberg Monte Carlo temperature scan with the model's ground state and spin waves (4 spins and 6,488 couplings per cell, supercells of some thousands of spins): 9.4 min on 4 vCPUs (AMD EPYC).", "Together these used 3.0 vCPU-hours."]}}